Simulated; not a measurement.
{"formula": "Mg14MnAl", "space_group": "Amm2", "property": "Bader charges", "method": {"name": "r²SCAN, with Bader's analysis of the density", "program": "our DFT code", "known_error": "In our tests on over 100 crystals, our DFT code's and VASP's mean charges of an element differed by 0.01 e in the median, and by about 0.3 e at most, in perchlorates, where our DFT code's match a calculation with all the electrons."}, "notes": ["A Bader charge is not an oxidation state: in a salt it's usually smaller, and in an alloy it also counts how the atoms share the space.", "Our own script averages the atoms' charges, and gives any maximum of the density on a bond between two like atoms of a non-metal or metalloid to those atoms.", "Electrons between the atoms, as in an electride, count as an atom's unless the density has a maximum there.", "The remaining notes are on the crystal's structure and ground state.", "r²SCAN can give a metal moments that are too large, or that the real one lacks, and can choose the wrong order."], "caution": "Some of these results are doubtful; see the notes after them.", "structure": {"cell": {"a": 10.106, "b": 6.248, "c": 10.877}, "sites": [["Mg", "2a", 0, 0, 0.0001], ["Mg", "2a", 0, 0, 0.5], ["Mg", "4c", 0.2533, 0, 0.1656], ["Mg", "4c", 0.2535, 0, 0.6647], ["Mg", "4d", 0, 0.2503, 0.7517], ["Mg", "4e", 0.5, 0.2489, 0.7486], ["Mg", "8f", 0.2605, 0.2483, 0.4189], ["Mn", "2b", 0.5, 0, 0.5028], ["Al", "2b", 0.5, 0, 0.0016]], "relaxed_in": "r²SCAN", "starting_structure": "a calculated one from the Alexandria database"}, "values": {"mean_charges_e": {"Mg": null, "Mn": -3.27, "Al": -3.26}, "mean_basin_volumes_Å3": {"Mg": 13.3, "Mn": 50.6, "Al": 50.9}, "electrons_outside_the_atoms_per_formula_unit": null}, "ground_state": {"method": "r²SCAN", "program": "our DFT code", "energy_above_hull_meV_per_atom": 65, "magnetic_order": "ferromagnetic"}, "notes_on_the_results": {"notes": ["The density has maxima away from the nuclei, whose 5.71 electrons per formula unit belong to no atom.", "Some are so faint that a small change of the density could remove them. Mg has +0.87 e with them and about +0.47 without, so its charge is not settled.", "The basins leave out 16% of the cell, where the density is under 0.001 electrons per bohr³ or belongs to no atom."]}, "run_times": {"this_property": ["Our DFT code, r²SCAN single point with Bader charges (16 atoms, 768 k-points, spin-polarised): 4.6 min on 16 vCPUs (Intel Xeon)."]}}